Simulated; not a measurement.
{"formula": "ZrRuRhSn", "space_group": "F-43m", "property": "a calculation that gave no result", "of": {"calculation": "magnetocrystalline anisotropy", "settings": {"functional": "r2SCAN", "self-consistent": false}}, "method": {"name": "magnetocrystalline anisotropy, for the crystal as relaxed in r²SCAN", "program": "dft"}, "notes": ["The remaining notes are on the crystal's structure and ground state.", "The magnetic orders were compared without spin–orbit coupling, which is strong on Ru, and can change which is lowest.", "r²SCAN can give a metal moments that are too large, or that the real one lacks, and can choose the wrong order."], "structure": {"cell": {"a": 6.472}, "sites": [["Zr", "4a", 0, 0, 0], ["Ru", "4c", 0.25, 0.25, 0.25], ["Rh", "4d", 0.75, 0.75, 0.75], ["Sn", "4b", 0.5, 0.5, 0.5]], "relaxed_in": "r²SCAN", "starting_structure": "a calculated one from the Alexandria database"}, "ground_state": {"method": "r²SCAN", "program": "dft", "energy_above_hull_meV_per_atom": 62, "magnetic_order": "ferromagnetic"}, "notes_on_the_results": {"notes": ["No orbital moments are given, since the spins' response to spin–orbit coupling could not be solved. By its cubic symmetry the crystal has no anisotropy of second order."]}, "run_times": {"this_calculation": ["r²SCAN single point with force-theorem magnetic anisotropy, stopped by an error (4 atoms, 8×8×8 k-mesh, spin-polarised): 12 s on 16 vCPUs (AMD EPYC)."]}}